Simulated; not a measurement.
{"formula": "NbMnRhGa", "space_group": "F-43m", "property": "magnetic ordering temperature, exchange couplings and magnons", "method": {"name": "r²SCAN linear response, with a classical Monte Carlo", "program": "The DFT code and UppASD 6.0.2"}, "notes": ["The spins are turned slightly, with all the electrons free to relax, and the energy is mapped on E = −Σ J e·e over pairs of unit vectors, so a positive J favours parallel spins.", "The Curie–Weiss temperature is much rougher than an ordering temperature, and can have the wrong sign where couplings compete.", "A coupling's neighbours are the number of such pairs that an atom of its first site has, on average.", "The remaining notes are on the crystal's structure and ground state.", "r²SCAN can give a metal moments that are too large, or that the real one lacks, and can choose the wrong order."], "caution": "Some of these results are doubtful; see the notes after them.", "structure": {"cell": {"a": 6.185}, "sites": [["Nb", "4a", 0, 0, 0], ["Mn", "4c", 0.25, 0.25, 0.25], ["Rh", "4d", 0.75, 0.75, 0.75], ["Ga", "4b", 0.5, 0.5, 0.5]], "relaxed_in": "r²SCAN", "starting_structure": "a calculated one from the Open Quantum Materials Database"}, "values": {"neel_temperature_K": 450, "mean_field_temperature_K": 646, "curie_weiss_temperature_K": -484, "model_keeps_the_order": true, "magnon_bandwidth_meV": 147, "fastest_magnon_speed_km_per_s": 53, "slowest_magnon_speed_km_per_s": 44, "mean_spins_with_what_they_induce_μB": {"Mn": 3.26}, "chief_couplings": [{"pair": "Mn–Mn", "distance_Å": 4.37, "neighbours": 12, "spins": "67% opposed", "J_meV": -18.6}, {"pair": "Mn–Mn", "distance_Å": 6.18, "neighbours": 6, "spins": "parallel", "J_meV": 13.3}, {"pair": "Mn–Mn", "distance_Å": 7.57, "neighbours": 24, "spins": "67% opposed", "J_meV": -0.41}, {"pair": "Mn–Mn", "distance_Å": 8.75, "neighbours": 8, "spins": "parallel", "J_meV": 1.2}, {"pair": "Mn–Mn", "distance_Å": 8.75, "neighbours": 4, "spins": "parallel", "J_meV": 0.3}, {"pair": "Mn–Mn", "distance_Å": 9.78, "neighbours": 24, "spins": "67% opposed", "J_meV": 0.6}]}, "ground_state": {"method": "r²SCAN", "program": "dft", "energy_above_hull_meV_per_atom": 149, "magnetic_order": "antiferromagnetic"}, "notes_on_the_results": {"notes": ["In this calculation it is a metal. The moment on Rh (0.11 μB) counts as induced, and not as a spin. Induced moments are by Hirshfeld's partitioning.", "All of one atom's couplings add up to: Mn +166 meV. In such a sum each counts as positive where it favours this order. The model fades them out between 12 and 24 Å, and each sum is of the faded ones, though the chief couplings are given whole. In the model, parallel spins lie 146 meV per spin above this order, with the structure held.", "In the model this order is stable against every small turn, so no spiral, canting or other order lies lower.", "Couplings that oppose this order cancel 36% of those that favour it. The Monte Carlo's figure is sensitive to errors in that share.", "The magnons are from linear spin-wave theory without anisotropy. The higher magnons would be broadened by the electrons' spin flips.", "The response is on a k-mesh of 864 points, with a smearing of 0.1 eV.", "A metal's distant couplings converge slowly. In our test on 142 metals of up to 16 atoms, by the force theorem, a k-mesh 1.5 times as fine, with the couplings faded out by 36 Å, changed the mean-field temperature by a median 1%. It changed those stiffnesses and magnon speeds that we would give as values by a median 3%, and one in ten by over 14%, and it reversed the order's stability against small turns in 9 of the metals.", "The remaining notes are on the crystal's structure and ground state.", "In its magnetic order, a distortion strains the crystal by up to 0.4%, which is averaged out in the structure that is given."]}, "run_times": {"this_property": ["r²SCAN single point (8 atoms, 108 k-points, spin-polarised, light settings): 16 s on 4 vCPUs (Intel Xeon).", "r²SCAN single point with exchange couplings (8 atoms, 864 k-points, spin-polarised): 4.8 min on 8 vCPUs (Intel Xeon).", "UppASD, classical Heisenberg Monte Carlo temperature scan with the model's ground state and spin waves (2 spins and 958 couplings per cell, supercells of some thousands of spins): 8.0 min on 2 vCPUs (AMD EPYC).", "Together these used 55 vCPU-minutes."]}}